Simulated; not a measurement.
{"formula": "YbAuSb", "space_group": "P6_3mc", "property": "Raman spectrum", "method": {"name": "harmonic modes at Γ, from force constants by perturbation theory in r²SCAN", "program": "The DFT code, with our own scripts for the modes and their symmetries", "known_error": "In our tests on 8 metals, half of 23 measured Raman lines were met within 2.1%, but three were 13 to 15% off."}, "notes": ["Only a few kinds of bond are examined in naming a mode's motion, so it may also stretch others.", "The lines' areas aren't calculated.", "The k-points can move a metal's low modes far: in our tests a denser mesh raised one by half in one metal, and made a large imaginary one real in another.", "The values leave out spin–orbit coupling.", "The remaining notes are on the crystal's structure and ground state.", "A real form can lie above another if it is made at high pressure or temperature. DFT can also misrank two forms, as r²SCAN puts rutile above anatase, and hcp Co above bcc.", "r²SCAN binds trivalent Yb too weakly, by about 0.6 eV for each Yb atom beyond its usual error, and divalent YbCl₂ by 0.4, in our tests against measurement."], "caution": "Some of these results are doubtful; see the notes after them.", "structure": {"cell": {"a": 4.67, "c": 7.652}, "sites": [["Yb", "2a", 0, 0, 0], ["Au", "2b", "1/3", "2/3", 0.1857], ["Sb", "2b", "1/3", "2/3", 0.7774]], "relaxed_in": "r²SCAN", "starting_structure": "a measured one from the Crystallography Open Database"}, "values": {"lines_allowed_by_symmetry": 7, "strongest_line_cm-1": null, "strongest_line_percent_of_area": null, "strongest_line_efficiency_1e-9_per_cm_per_sr": null, "total_efficiency_1e-9_per_cm_per_sr": null, "lines": [{"frequency_cm-1": 52, "symmetry": "E2", "kinetic_energy_and_motion": "Au 62%, Yb 27%"}, {"frequency_cm-1": 53, "symmetry": "A1", "kinetic_energy_and_motion": "Au 60%, Yb 22%, Sb 18%; stretches Au–Sb"}, {"frequency_cm-1": 80, "symmetry": "E2", "kinetic_energy_and_motion": "Yb 69%, Sb 17%"}, {"frequency_cm-1": 94, "symmetry": "A1", "kinetic_energy_and_motion": "Sb 57%, Yb 43%"}, {"frequency_cm-1": 94, "symmetry": "E1", "kinetic_energy_and_motion": "Yb 59%, Au 40%"}, {"frequency_cm-1": 134, "symmetry": "E1", "kinetic_energy_and_motion": "Sb 74%, Au 20%; stretches Au–Sb"}, {"frequency_cm-1": 139, "symmetry": "E2", "kinetic_energy_and_motion": "Sb 72%, Au 24%; stretches Au–Sb"}], "optical_modes_by_where_symmetry_allows_them": {"Raman": "3E2", "Raman and infrared": "2A1 + 2E1", "neither Raman nor infrared": "3B1"}}, "ground_state": {"method": "r²SCAN", "program": "dft", "energy_above_hull_meV_per_atom": 21, "magnetic_order": "none"}, "notes_on_the_results": {"notes": ["In r²SCAN the crystal has no gap, so any laser would be in resonance.", "A separate calculation of its harmonic spectrum, by frozen waves, found no imaginary mode at its own wavevectors.", "The remaining notes are on the crystal's structure and ground state.", "The crystal lies 21 meV per atom above another structure of this formula, one from OQMD in space group F-43m.", "r²SCAN puts ytterbium's filled 4f states too high, which often closes a gap. In that functional the crystal's electrons nearly fill whole bands, so the real one may well be a semiconductor.", "Spin–orbit coupling takes the ground state's density of states at the Fermi level from 0.15 to 0.25 per eV per atom."]}, "run_times": {"this_property": ["r²SCAN DFPT Γ-point phonons with their ground state (6 atoms, 847 k-points): 10 min on 16 vCPUs (Intel Xeon)."]}}